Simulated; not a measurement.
{"formula": "CeFe2Br8", "space_group": "C2/m", "property": "altermagnetism and spin splitting", "method": {"name": "r²SCAN+U+rVV10 (U = 2.5 eV on Fe)", "program": "dft", "known_error": "Its classing of a given order agreed with a second analysis for all 137 antiferromagnets in our tests, so it is as sure as the calculated order and structure."}, "notes": ["The remaining notes are on the crystal's structure and ground state.", "r²SCAN leaves the 4f electron of trivalent Ce at the Fermi level, which can make an insulator a metal. A partly filled 4f shell has several states in r²SCAN, and a calculation can end in one that is up to 0.1 eV per atom above the lowest.", "Beside the open 4f shell of trivalent Ce, Eu or Yb, the gap in r²SCAN+U+rVV10 usually opens at the 4f levels, and was 4 to 8 times too narrow in our tests on five oxides.", "r²SCAN+U+rVV10 can choose the wrong magnetic order, or give one to a crystal that really has none."], "caution": "The crystal's structure or ground state is in some doubt; see the notes after the results.", "values": {"is_altermagnet": false, "largest_spin_moment_within_a_sphere_μB": 3.54}, "structure": {"cell": {"a": 13.714, "b": 7.885, "c": 6.492, "beta": 91.27}, "sites": [["Ce", "2a", 0, 0, 0], ["Fe", "4i", 0.1812, 0, 0.6243], ["Br", "4i", 0.1748, 0, 0.2419], ["Br", "4i", 0.342, 0, 0.745], ["Br", "8j", 0.0834, 0.2451, 0.7443]], "relaxed_in": "r²SCAN+U+rVV10 (U = 2.5 eV on Fe)", "starting_structure": "a calculated one from the Alexandria database"}, "ground_state": {"method": "r²SCAN+U+rVV10", "program": "dft", "energy_above_hull_meV_per_atom": 106, "magnetic_order": "antiferromagnetic"}, "notes_on_the_results": {"notes": ["In the calculated order, spins are parallel out to 4.67 Å, and opposed in all of the Fe–Fe pairs at 5.19 Å and in all at 6.49 Å. The real crystal's pattern can be another.", "It isn't an altermagnet, since a translation takes one spin's atoms to the other's, which makes the two spins' bands the same at every k-point. None of the orders that were searched is one.", "The remaining notes are on the crystal's structure and ground state.", "The crystal's relaxation moved far from the starting structure."]}}